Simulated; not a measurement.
{"formula": "MnFe2O4", "space_group": "Fd-3m", "property": "core-level binding energy in X-ray photoemission", "of": {"line": "O 1s"}, "method": {"name": "r²SCAN+U (U = 1.7 eV on Mn and 2.5 eV on Fe) without the valence electrons' spin–orbit coupling, with a core electron taken out of one atom in a supercell of 56 atoms, and the valence electrons relaxed (ΔSCF)", "program": "dft", "known_error": "We have set no line with a U against a measurement. Without one, r²SCAN's own energies in crystals with a gap were usually too high, by up to 1.3 eV for a 1s line and 3.8 for others."}, "notes": ["The spins were started in the crystal's ferrimagnetic order.", "Counted from the valence band's top, an energy tells as much of that top as of the atom's charge, and a spectrum that is counted from the Fermi level would lie higher.", "The energies are the calculation's own, with no measured line to set their scale. In the supercell, the DFT code's search for a lower state of the electrons was off. Satellites, vibrations and surfaces are left out.", "The remaining notes are on the crystal's structure and ground state.", "In our tests on oxides, the gap in r²SCAN with a U missed measured ones by 0.5 eV on average, and was about as often too wide as too narrow.", "r²SCAN+U can choose the wrong magnetic order, or give one to a crystal that really has none."], "structure": {"origin_choice": 2, "cell": {"a": 8.533}, "sites": [["Mn", "8a", 0.125, 0.125, 0.125], ["Fe", "16d", 0.5, 0.5, 0.5], ["O", "32e", 0.2613, 0.2613, 0.2613]], "relaxed_in": "r²SCAN+U (U = 1.7 eV on Mn and 2.5 eV on Fe)", "starting_structure": "a calculated one from the Materials Project"}, "values": {"binding_energy_from_the_valence_band_top_eV": 529.11, "counted_from": "the valence band's top"}, "ground_state": {"method": "r²SCAN+U", "program": "dft", "energy_above_hull_meV_per_atom": 0, "magnetic_order": "ferrimagnetic"}, "notes_on_the_results": {"notes": ["The same calculation in plain r²SCAN gives 529.38 eV.", "The hole leaves the supercell charged. The DFT code adds 0.36 eV for its periodic images, with the electrons' permittivity of 6.7 that it gives in PBEsol+U."]}, "run_times": {"this_property": ["r²SCAN+U single point (14 atoms, 108 k-points, spin-polarised): 4 s on 4 vCPUs (AMD EPYC).", "PBEsol+U DFPT permittivity and Born charges with their ground state (14 atoms, 6×6×6 k-mesh, 8×8×8 k-mesh for the field's response in a reduced basis, spin-polarised): 62 s on 16 vCPUs (AMD EPYC).", "pydefect, image-charge correction: 2 s on 4 vCPUs (AMD EPYC).", "r²SCAN+U ΔSCF core-level binding energy from a ground state and a core-hole run (56 atoms, 3×3×3 k-mesh, spin-polarised): 97 s on 16 vCPUs (AMD EPYC).", "r²SCAN single point (14 atoms, 108 k-points, spin-polarised): 5 s on 4 vCPUs (AMD EPYC).", "r²SCAN ΔSCF core-level binding energy from a ground state and a core-hole run (56 atoms, 3×3×3 k-mesh, spin-polarised): 80 s on 16 vCPUs (AMD EPYC).", "Together these used 64 vCPU-minutes."]}}